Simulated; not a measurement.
{"formula": "CePO4", "space_group": "P2_1/c", "property": "relaxed structure and ground state", "method": {"name": "rVV10", "program": "VASP 6.6.1", "in_general": "The crystal is relaxed with density functional theory in VASP, a plane-wave PAW code, using rVV10, a nonlocal van der Waals functional, with spin. DFT starts from a learned potential's guess (PET-MAD or PET-OMat) where that lies near the starting structure, and from the starting structure too where the guess goes far. A few collinear magnetic orders are tried wherever a moment survives, and the relaxation keeps the starting symmetry unless such an order lowers it. All this is at 0 K, for perfectly ordered crystals, without zero-point energy, spin–orbit coupling or a Hubbard U. VASP gives the energies, forces and stresses, and our own optimiser moves the atoms and the cell, with the stress corrected for the finite cutoff.", "caveats": ["A partly filled f shell can have several states, which VASP didn't search, so this one may not be the lowest. We haven't tested this functional against measurements on such crystals."]}, "notes": ["Ce's 4f electrons are in the valence. Functionals often place such levels poorly, and we haven't tested rVV10 on them.", "A partly filled f shell can have several states, which VASP didn't search, so this one may not be the lowest. We haven't tested this functional against measurements on such crystals."], "caution": "Some of these results are doubtful; see the notes after them.", "structure": {"cell": {"a": 6.545, "b": 7.087, "c": 8.29, "beta": 126.47}, "sites": [["Ce", "4e", 0.1823, 0.159, 0.2829], ["P", "4e", 0.3084, 0.6631, 0.1956], ["O", "4e", 0.1165, 0.6676, 0.6172], ["O", "4e", 0.193, 0.5062, 0.2505], ["O", "4e", 0.3323, 0.6061, 0.0257], ["O", "4e", 0.4153, 0.2134, 0.1264]], "relaxed_in": "rVV10", "starting_structure": "a measured one from the Crystallography Open Database", "before_relaxation": {"space_group": "P2_1/c", "cell": {"a": 6.465, "b": 7.016, "c": 8.215, "beta": 126.52}, "sites": [["Ce", "4e", 0.1817, 0.1591, 0.2818], ["P", "4e", 0.3077, 0.6635, 0.1953], ["O", "4e", 0.1171, 0.668, 0.6189], ["O", "4e", 0.195, 0.5055, 0.2492], ["O", "4e", 0.3297, 0.6054, 0.0255], ["O", "4e", 0.416, 0.2164, 0.1268]]}}, "values": {"volume_Å3_per_atom": 12.88, "density_g_per_cm3": 5.05, "formation_energy_eV_per_atom": -3.086, "band_gap_eV": 0.35, "least_direct_gap_eV": 0.35, "magnetic_order": "ferromagnetic", "net_spin_moment_μB_per_formula_unit": 1.0, "largest_atomic_spin_moment_μB": 0.94}, "measured": ["Measured at an unlisted temperature: a = 6.465 Å, b = 7.016 Å, c = 8.215 Å and β = 126.52° (Ni et al., American Mineralogist 80, 21, 1995; COD 9001648). The relaxed volume is 3.3% larger. In the measured cell, the relaxed fractional coordinates put every atom within 0.03 Å of its measured place."], "notes_on_the_results": {"notes": ["Relaxed CePO₄: space group P2_1/c, 24 atoms in the primitive cell, 12.88 Å³ per atom, 5.05 g/cm³", "Neighbours: Ce has 9 O at 2.47 to 2.82 Å [1 more O at 3.23 Å]. P has 4 O (1 at 1.55, 2 at 1.56 and 1 at 1.57 Å). O1 has 1 P at 1.57 Å and 3 Ce (1 at 2.59, 1 at 2.67 and 1 at 2.82 Å). O2 has 1 P at 1.56 Å and 2 Ce at 2.48 and 2.54 Å. O3 has 1 P at 1.56 Å and 2 Ce at 2.49 and 2.60 Å. O4 has 1 P at 1.55 Å and 2 Ce at 2.47 and 2.55 Å.", "Formation energy: −3.086 eV per atom, from fcc Ce (space group Fm-3m), black P (space group Cmce; measured enthalpies usually start from red P or else from white P, which lies higher) and O₂ molecules.", "Magnetism: undecided, since the lowest states are too close to rank with confidence. One has opposed spins and no net moment, and the results here are for another, which is ferromagnetic, with a net moment of 1.00 μB per formula unit (μ₀M = 0.151 T). The moments within atomic spheres, whose radii are about 0.4 of each atom's shortest bond and so grow with it, are Ce 0.94 μB.", "This is the lowest state found from seven collinear starts. On the structure relaxed from parallel spins, rougher runs with fewer k-points give the states these energies in meV per Ce, by the share of Ce–Ce pairs that are opposed: parallel, 0; none at 4.12 Å, all at 4.19 Å, all at 4.34 Å and all at 5.43 Å, +0.1; all at 4.12 Å, all at 4.19 Å, none at 4.34 Å and none at 5.43 Å, +0.8; none at 4.12 Å, none at 4.19 Å, all at 4.34 Å and none at 5.43 Å, +0.9. With the full k-points, and relaxed only where that promised a gain, the best other state lies 0.4 meV per Ce higher. The gap depends on the order: in rVV10 and on the same k-points, the other state, with opposed spins and no net moment, has a gap that is 0.07 eV wider. The list leaves out further states, from +1.0 up.", "Band gap (rVV10): 0.35 eV, direct, at the zone-boundary point k = (0.5, 0, 0). Both edges belong to the majority spin. Here k is in the reciprocal axes of the conventional cell."]}, "run_times": {"this_calculation": ["The learned potential PET-MAD, first guess at the structure, which DFT may not use (24 atoms): 14 s on 4 vCPUs (AMD EPYC).", "VASP, rVV10 single point, 12 runs: from 2.1 min (24 atoms, 36 k-points, light settings) to 18 min (48 atoms, 18 k-points, spin-polarised, light settings) on 32 vCPUs, summing to 1.9 h.", "The learned potential PET-OMat, finite-difference Hessian to precondition DFT's relaxation (24 atoms): 16 s on 4 vCPUs (AMD EPYC).", "VASP, rVV10 relaxation (24 atoms, 36 k-points, spin-polarised, 4 steps): 16 min on 32 vCPUs (AMD EPYC).", "VASP, rVV10 single point with band energies (24 atoms, 72 k-points, bands at 136 k-points, spin-polarised): 16 min on 32 vCPUs (Intel Xeon).", "Together these used 79 vCPU-hours."]}}